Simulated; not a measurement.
{"formula": "NbPdCu", "space_group": "P-6m2", "property": "Bader charges", "method": {"name": "r²SCAN, with Bader's analysis of the density", "program": "our DFT code", "known_error": "In our tests on over 100 crystals, our DFT code's and VASP's mean charges of an element differed by 0.01 e in the median, and by about 0.3 e at most, in perchlorates, where our DFT code's match a calculation with all the electrons."}, "notes": ["A Bader charge is not an oxidation state: in a salt it's usually smaller, and in an alloy it also counts how the atoms share the space.", "Our own script averages the atoms' charges, and gives any maximum of the density on a bond between two like atoms of a non-metal or metalloid to those atoms.", "Electrons between the atoms, as in an electride, count as an atom's unless the density has a maximum there."], "values": {"mean_charges_e": {"Nb": 1.08, "Pd": -0.82, "Cu": -0.27}, "mean_basin_volumes_Å3": {"Nb": 14.0, "Pd": 17.0, "Cu": 13.0}}, "structure": {"cell": {"a": 4.348, "c": 2.692}, "sites": [["Nb", "1a", 0, 0, 0], ["Pd", "1d", "1/3", "2/3", 0.5], ["Cu", "1f", "2/3", "1/3", 0.5]], "relaxed_in": "r²SCAN", "starting_structure": "a calculated one from the Alexandria database"}, "ground_state": {"method": "r²SCAN", "program": "our DFT code", "energy_above_hull_meV_per_atom": 52, "magnetic_order": "none"}, "run_times": {"this_property": ["Our DFT code, r²SCAN single point with Bader charges (3 atoms, 5,625 k-points): 20 s on 4 vCPUs (AMD EPYC)."]}}